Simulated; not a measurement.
{"formula": "Fr2TlYF6", "space_group": "Fm-3m", "property": "spin–orbit splittings at the band edges", "method": {"name": "r²SCAN with spin–orbit coupling", "program": "dft", "known_error": "In our tests on 11 semiconductors with no atom heavier than tellurium, r²SCAN's split-off energies were typically 5% under the measured ones (in Carrier and Wei, arXiv:cond-mat/0403409), while its gaps are usually too narrow, and its spin splittings have had only one test against measurement (Sakano et al., arXiv:1205.3005)."}, "notes": ["The bands, and so the gap, were made self-consistent with spin–orbit coupling, with no atom moved.", "The crystal has an inversion, which with time reversal keeps every level twofold, so no band's spins are split.", "Coordinates of k are in the reciprocal axes of the conventional cell.", "The remaining notes are on the crystal's structure and ground state.", "Nearly all the compounds of Fr from which the hull is built are copies of like elements' compounds, so a missing competing phase is likelier than usual.", "The gap of a halide in r²SCAN is typically 25 to 35% too narrow, by our tests.", "With spin–orbit coupling a gap in r²SCAN is usually too narrow, so it needn't be nearer the real one than the gap without."], "values": {"r²SCAN_gap_without_the_coupling_eV": 5.27, "r²SCAN_gap_with_the_coupling_eV": 5.04, "valence_top_at": "L", "conduction_bottom_at": "near k = (0.48, 0, 0)", "valence_spin_splitting_meV": 0, "valence_spin_splitting_coefficient_α_eV_Å": 0, "conduction_spin_splitting_meV": 0, "conduction_spin_splitting_coefficient_α_eV_Å": 0}, "structure": {"cell": {"a": 9.698}, "sites": [["Fr", "8c", 0.25, 0.25, 0.25], ["Tl", "4a", 0, 0, 0], ["Y", "4b", 0.5, 0.5, 0.5], ["F", "24e", 0.2765, 0, 0]], "relaxed_in": "r²SCAN", "starting_structure": "a guess, made by putting other elements into another crystal's structure, with its cell estimated from like compounds, by learned potentials and a fit to DFT's volumes"}, "ground_state": {"method": "r²SCAN", "program": "dft", "energy_above_hull_meV_per_atom": 0, "magnetic_order": "none"}, "notes_on_the_results": {"notes": ["Without the coupling, neither edge is a threefold level that lies clear of the other bands, so no split-off energy is given."]}, "run_times": {"this_property": ["r²SCAN+SOC single point with band energies (10 atoms, 4×4×4 k-mesh, with a search for the band edges over many further k-points): 84 s on 16 vCPUs (Intel Xeon)."]}}